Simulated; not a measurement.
{"formula": "AuCrTe2", "space_group": "R-3m", "property": "refractive index and optical absorption", "method": {"name": "r²SCAN+rVV10 by independent particles, moved to HSE06's gap, without excitons, local fields, phonons or spin–orbit coupling", "program": "dft", "known_error": "In our test on PbTe, whose gap spin–orbit coupling nearly closes, this method falsely made it a solar cell of 28% efficiency."}, "notes": ["In a magnet one shift for all transitions is crude, and those within an ion's own shell, which colour many such crystals, are missing. If p, d or f levels of Au and Te form a band edge, spin–orbit coupling mixes them, which can brighten a weak or forbidden transition, though not one that parity forbids, and can shrink the spread between polarisations.", "Spin–orbit coupling, which is left out, may change the gap and this spectrum.", "HSE06 can open a false gap in a magnetic chalcogenide, pnictide or intermetallic compound of V, Cr, Fe, Co or Ni that is really a metal, or make a real gap far too wide: in one of our tests three times the measured one.", "The onsets share the error of HSE06's gap. In our tests on 44 magnetic insulators of 3d metals, HSE06 missed the measured gap, mostly an edge of absorption, by 0.7 eV on average, and was usually too wide.", "The remaining notes are on the crystal's structure and ground state.", "r²SCAN+rVV10 can choose the wrong magnetic order, or give one to a crystal that really has none."], "caution": "Some of these results are doubtful; see the notes after them.", "values": {"refractive_index_at_long_wavelengths": 3.24, "electronic_permittivity": 10.5, "refractive_index_at_589_nm": 3.8, "refractive_index_at_589_nm_by_polarisation": {"across c": 3.49, "along c": 4.42}, "birefringence_at_long_wavelengths": 0.308, "birefringence_at_589_nm": 0.921, "abbe_number": null, "onset_of_direct_absorption_at_1_per_μm_eV": 1.61, "onset_above_band_gap_eV": 1.2, "onset_of_direct_absorption_at_10_per_μm_eV": 1.74, "direct_absorption_at_589_nm_per_μm": 13, "efficiency_of_an_ideal_solar_cell_0.5_μm_thick_by_direct_absorption_percent": 3.9}, "structure": {"cell": {"a": 4.002, "c": 24.02}, "sites": [["Au", "3a", 0, 0, 0], ["Cr", "3b", 0, 0, 0.5], ["Te", "6c", 0, 0, 0.1069]], "relaxed_in": "r²SCAN+rVV10", "starting_structure": "a calculated one from the Alexandria database"}, "ground_state": {"method": "r²SCAN+rVV10", "program": "dft", "energy_above_hull_meV_per_atom": 83, "magnetic_order": "antiferromagnetic", "kind_of_order_is_decided_in_this_method": false}, "notes_on_the_results": {"notes": ["Spin–orbit coupling takes much of r²SCAN+rVV10's gap, so this spectrum, which lacks it, may be far from the real one.", "Every transition is moved up by 0.54 eV, which makes the least direct gap 1.34 eV, as in HSE06. The band gap in HSE06 is 0.41 eV, and without phonons nothing is absorbed between the two.", "The transition across r²SCAN+rVV10's least direct gap is weak: its Kane energy 2|p|²/m is 0.64 eV, as a mean over polarisations (0.96 across c and 0.00 along c). That is summed over the 2 transitions within about 0.03 eV of the lowest. The first transition at that point whose mean Kane energy is 1 eV or more lies 0.43 eV higher.", "Some polarisation reaches 1 per μm at 1.59 eV, and at 2.01 eV all of them do, a spread of 0.42 eV. By axis, it is first reached at 1.59 eV across c and 2.01 eV along c.", "Up to 8 eV, the mean ε₂, smoothed, has peaks of 12 at 2.5 eV, 12 at 3.1 eV, 11 at 3.8 eV and 11 at 4.4 eV.", "Light of 589 nm lies above the direct gap, so the index there is the real part of a complex one, which we haven't tested and which can change fast with the wavelength. The mean index doesn't rise from 656 nm to 486, where it is 3.70 and 3.60, so it has no Abbe number.", "Sunlight (AM1.5G) offers 66.9 mA/cm² above the band gap of 0.41 eV, of which a film 500 nm thick on a mirror, with no reflection at its front, absorbs 28.6 by direct transitions. With only the radiative loss of a perfect absorber with that gap, a film's efficiency would be 3.9%. With so indirect a gap a real film also absorbs with a phonon's help, as silicon does, and could be far more efficient.", "The remaining notes are on the crystal's structure and ground state.", "The magnetic order is undecided, since the lowest states are too close to rank with confidence.", "Calculated moments can open a gap as narrow as this crystal's in one that is really a metal, as r²SCAN's do in TaSe₂, though a real gap may also be wider."]}, "run_times": {"this_property": ["HSE06 single point with band energies (8 atoms, 49 k-points, bands at 6 k-points, spin-polarised): 61 s on 16 vCPUs (AMD EPYC).", "PBEsol+U single point, 6 runs (8 atoms, 16 k-points, spin-polarised): 7 to 13 s each on 4 vCPUs (AMD EPYC), summing to 55 s.", "PBEsol+U search for the lowest filling of the orbitals (8 atoms, 16 k-points, spin-polarised, light settings): 61 s on 4 vCPUs (AMD EPYC).", "HSE06 single point with band energies (8 atoms, 49 k-points, bands at 6 k-points, spin-polarised): 3.6 min on 16 vCPUs (AMD EPYC).", "r²SCAN+rVV10 single point with independent-particle optics, 2 runs (8 atoms, 1,323 k-points, spin-polarised): 82 s (1 k-point for the optics, 23 empty bands) and 10 min (51 empty bands) on 16 vCPUs (AMD EPYC).", "Together these used 4.4 vCPU-hours."]}}